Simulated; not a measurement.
{"formula": "C8H24Cl2N2Si4", "space_group": "P2_1/c", "property": "band gap", "method": {"name": "HSE06, without phonons or spin–orbit coupling, but for the values that name the coupling", "program": "dft", "known_error": "In our tests on crystals of molecules or rare-gas atoms, HSE06's gap was 2 to 4.6 eV narrower than our G₀W₀'s and 3.8 narrower than one measured band gap, though 0.3 above one edge of absorption."}, "caution": "The crystal's structure or ground state is in some doubt; see the notes after the results.", "structure": {"cell": {"a": 6.179, "b": 13.16, "c": 11.463, "beta": 113.13}, "sites": [["N", "4e", 0.1587, 0.0057, 0.1062], ["H", "4e", 0.0169, 0.7464, 0.6204], ["H", "4e", 0.236, 0.2641, 0.5206], ["H", "4e", 0.2063, 0.1576, 0.8897], ["H", "4e", 0.1389, 0.7008, 0.3526], ["H", "4e", 0.3601, 0.1913, 0.2958], ["H", "4e", 0.3344, 0.5962, 0.4061], ["H", "4e", 0.3641, 0.7028, 0.5059], ["H", "4e", 0.3817, 0.1051, 0.5846], ["H", "4e", 0.3735, 0.1117, 0.7363], ["H", "4e", 0.4047, 0.6781, 0.7948], ["H", "4e", 0.3907, 0.6369, 0.2208], ["H", "4e", 0.4261, 0.625, 0.0758], ["Si", "4e", 0.0344, 0.5934, 0.4984], ["Si", "4e", 0.3183, 0.0055, 0.2652], ["C", "4e", 0.1107, 0.1923, 0.9419], ["C", "4e", 0.2375, 0.6535, 0.435], ["C", "4e", 0.4798, 0.1263, 0.3212], ["C", "4e", 0.4913, 0.1084, 0.6859], ["Cl", "4e", 0.0865, 0.5053, 0.8597]], "relaxed_in": "r²SCAN+rVV10", "starting_structure": "a measured one from the Crystallography Open Database"}, "values": {"band_gap_eV": 6.24, "gap_type": "direct", "valence_top_at": "Γ", "conduction_bottom_at": "Γ", "least_direct_gap_eV": 6.24, "band_gap_with_spin_orbit_eV": 6.24}, "ground_state": {"method": "r²SCAN+rVV10", "program": "dft", "energy_above_hull_meV_per_atom": 29, "band_gap_eV": 5.31, "magnetic_order": "none"}, "notes_on_the_results": {"notes": ["Spin–orbit coupling doesn't change the gap in r²SCAN on this structure, and so is taken not to change HSE06's.", "The remaining notes are on the crystal's structure and ground state.", "The crystal's relaxation moved far from the starting structure.", "Its volume ends 6% smaller than in the measured structure from which it began. The calculation leaves out thermal and zero-point expansion."]}, "run_times": {"this_property": ["HSE06 single point with band energies (80 atoms, 6 k-points, bands at 6 k-points): 23 s on 32 vCPUs (Intel Xeon).", "r²SCAN single point, 2 runs (80 atoms): 8 s (12 k-points) and 11 s (48 k-points) on 16 vCPUs.", "r²SCAN single point with band energies, 2 runs (80 atoms, 12 k-points): 7 s (bands at 5 k-points) and 32 s (bands at 48 k-points) on 16 vCPUs.", "r²SCAN+SOC single point with band energies (80 atoms, 12 k-points, with a search for the band edges over many further k-points): 44 s on 16 vCPUs (Intel Xeon).", "Together these used 39 vCPU-minutes.", "Of these, the runs added for a study of the band edges with spin–orbit coupling (methods run: r²SCAN, r²SCAN+SOC) used 27 vCPU-minutes.", "A calculation may also rest on runs that weren't added for it."]}}